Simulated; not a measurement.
{"formula": "In", "space_group": "I4/mmm", "property": "sound speeds, the Debye temperature, and rough estimates of the thermal conductivity", "method": {"name": "Christoffel's equation for sound, starting from the crystal as relaxed in rev-vdW-DF2", "program": "VASP 6.6.1", "run_in": "rev-vdW-DF2", "by_quantity": ["Debye temperature, longitudinal speed of sound, transverse speed of sound: rev-vdW-DF2, from the elastic constants"], "in_general": "The elastic constants, from strained cells in the ground state's own method, give the speeds and the Debye temperature. Cahill's model gives the conductivity of a glass, and Slack's formula a rough one for the crystal, with no scattering calculated and the anharmonicity guessed from Poisson's ratio. In our test on 51 measured crystals, with r²SCAN's elastic constants, Slack's was typically off by a factor of 2.6, either way. The ground state's own program gives the stresses. Our own scripts fit the elastic constants to them, and apply the published formulas."}, "values": {"longitudinal_sound_speed_of_a_polycrystal_in_km/s": 2.57, "shear_sound_speed_of_a_polycrystal_in_km/s": 1.0, "Debye_mean_of_the_sound_speeds_in_km/s": 1.08, "highest_sound_speed_in_any_direction_in_km/s": 2.98, "lowest_sound_speed_in_any_direction_in_km/s": 0.78, "acoustic_impedance_of_a_polycrystal_in_MRayl": 18.3, "Debye_temperature_from_the_elastic_constants_in_K": 107, "least_lattice_thermal_conductivity_at_300_K_by_Cahill's_model_in_W/(m_K)": 0.28, "lattice_thermal_conductivity_at_300_K_by_Slack's_formula_in_W/(m_K)": null}, "structure": {"cell": {"a": 3.201, "c": 5.231}, "sites": [["In", "2a", 0, 0, 0]], "relaxed_in": "rev-vdW-DF2", "starting_structure": "a measured one from the Crystallography Open Database"}, "notes_on_the_results": {"notes": ["Sound, from the elastic constants by VASP's rev-vdW-DF2: in a polycrystal 2.57 km/s lengthwise and 1.00 in shear, from a bulk modulus of 37.7 GPa, a shear modulus of 7.1 GPa and a density of 7.11 g/cm³. Its acoustic impedance is 18.3 MRayl.", "The three waves' speeds in km/s are 2.98, 0.82 and 0.78 along a; 2.46, 0.78 and 0.78 along c. Over all directions they range from 0.78 to 2.98.", "Debye temperature: 107 K, from a mean speed of 1.08 km/s, which is over the single crystal's directions and weights the slowest waves most.", "Cahill's model gives 0.28 W/(m K) at 300 K for the conductivity that its lattice would have as a glass, which is roughly the least that it could have.", "In rev-vdW-DF2 it is a metal, whose electrons carry and scatter heat, so Slack's estimate is left out."]}, "run_times": {"this_calculation": ["The learned potential PET-OMat, finite-difference Hessian to precondition DFT's relaxation, 4 runs (1 atom): 1 s each on 4 vCPUs (AMD EPYC), summing to 4 s.", "VASP, rev-vdW-DF2 relaxation in a fixed cell for the elastic constants, 4 runs (1 atom, 25×25×25 k-mesh, 1 step): 70 s to 2.5 min each on 16 vCPUs (AMD EPYC), summing to 7.5 min.", "Together these used 2.0 vCPU-hours."]}}